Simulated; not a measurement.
{"formula": "BiFe2InO6", "space_group": "R3", "property": "lattice thermal conductivity", "of": {"temperature_K": 600}, "method": {"name": "the phonons' Boltzmann equation with three-phonon, four-phonon and isotope scattering but none by spins, and wave-like tunnelling between branches, on forces from r²SCAN+U", "program": "The DFT code, phono3py 4.13 and FourPhonon 1.3, with our own scripts for the force constants", "known_error": "In our test of r²SCAN near 300 K on 7 crystals with such strongly damped phonons, it was typically a factor of 1.4 from the measured value, and mostly too low. None of those was a metal or a magnet, or held hydrogen."}, "notes": ["The crystal is taken as perfectly ordered, and any mixing of its elements on one kind of site, as in a solid solution, would usually lower the conductivity, and greatly if their masses differ widely.", "The conductivity is a mean over directions, for the perfect lattice as it is at 0 K, whether or not that survives to this temperature.", "The force constants were fitted to the forces in 142 randomly displaced supercells, with Born charges found by perturbation theory with PBEsol+U, on the crystal as relaxed in that, with a U of 3.5 eV on Fe.", "The forces are those of the ferrimagnetic state that was calculated, at 0 K. Heat that the spins carry is left out, and so is their scattering of phonons. That scattering would lower the lattice's part, above all where the spins are disordered. In our test at 300 K, MnF₂, MnO and MnTe, and NiO and Fe₂O₃ with a U, came out at 0.7 to 1.4 times their measured conductivities, but Cr₂O₃ at 3.4 times.", "The strongest bonds set the cubic forces' share, which says little of a loosely held atom.", "The carriers' medians are weighted by the heat that each mode carries, and that of the free path needn't be the product of the other two. These medians follow whichever modes still carry the heat, so more scattering can raise them.", "Branches are counted from the lowest at each wavevector.", "The phonons' mesh has 1,089 wavevectors, and a listed mode's share of the heat is that of all its equivalent wavevectors together. The modes nearest Γ also stand for the longer waves that the mesh misses, so their shares, and those of the lowest frequencies, depend on the mesh.", "Tunnelling between branches is in the conductivity, and is left out of the shares of the heat and of the medians.", "An element's sites are numbered in the order in which the structure lists them.", "The heat capacity and the diffusivity too are the vibrations' alone.", "Wavevectors q are in the reciprocal axes of the conventional cell.", "The vibrations are calculated without spin–orbit coupling, which can shift them with such heavy atoms.", "The remaining notes are on the crystal's structure and ground state.", "In our tests on oxides, the gap in r²SCAN with a U missed measured ones by 0.5 eV on average, and was about as often too wide as too narrow.", "r²SCAN+U can choose the wrong magnetic order, or give one to a crystal that really has none."], "caution": "Some of these results are doubtful; see the notes after them.", "values": {"conductivity_W_per_m_K": 2.4, "conductivity_by_axis_W_per_m_K": {"a": 2.6, "b": 2.6, "c": 2.2}, "isotopically_pure_conductivity_W_per_m_K": 2.4, "conductivity_in_100_nm_grains_W_per_m_K": 1.9, "conductivity_by_axis_within_one_100_nm_grain_W_per_m_K": {"a": 2.0, "b": 2.0, "c": 1.7}, "frequency_below_which_heat_is_carried_in_100_nm_grains_cm-1": {"50%": 55, "90%": 223}, "percent_of_heat_by_the_lowest_three_branches_in_100_nm_grains": 80, "lattice_thermal_diffusivity_mm2_per_s": 0.74, "isochoric_heat_capacity_MJ_per_m3_K": 3.29, "heat_carriers": {"median_free_path_nm": 28, "median_speed_km_per_s": 2.8, "median_lifetime_ps": 8.8, "percent_of_heat_capacity_that_carries_half_the_heat": 0.27}, "frequency_below_which_heat_is_carried_cm-1": {"50%": 44, "90%": 188}, "percent_of_heat_by_frequency_cm-1": {"0 to 50": 55, "50 to 100": 31, "100 to 150": 4, "150 to 200": 2, "200 to 250": 3, "250 to 300": 2, "over 300": 4}, "percent_of_heat_by_branch": {"1": 21, "2": 35, "3": 30, "4": 1, "5": 1, "6": 2, "7 to 30": 11}, "modes_that_carry_the_most_heat": [{"branch": 3, "at": "q = (1/11, 0, 0)", "equivalent_wavevectors": 6, "frequency_cm-1": 40, "speed_km_per_s": 5.9, "lifetime_ps": 17, "percent_of_heat": 10.3}, {"branch": 2, "at": "q = (1/11, 0, 0)", "equivalent_wavevectors": 6, "frequency_cm-1": 20, "speed_km_per_s": 3.1, "lifetime_ps": 36, "percent_of_heat": 6.3}, {"branch": 2, "at": "q = (1/11, 0, 1/3)", "equivalent_wavevectors": 6, "frequency_cm-1": 32, "speed_km_per_s": 3.0, "lifetime_ps": 27, "percent_of_heat": 4.3}, {"branch": 3, "at": "q = (0, 0, 1/3)", "equivalent_wavevectors": 2, "frequency_cm-1": 42, "speed_km_per_s": 5.0, "lifetime_ps": 19, "percent_of_heat": 4.0}, {"branch": 2, "at": "q = (0, 1/11, 1/3)", "equivalent_wavevectors": 6, "frequency_cm-1": 33, "speed_km_per_s": 3.0, "lifetime_ps": 22, "percent_of_heat": 3.7}, {"branch": 1, "at": "q = (1/11, 0, 0)", "equivalent_wavevectors": 6, "frequency_cm-1": 18, "speed_km_per_s": 2.8, "lifetime_ps": 26, "percent_of_heat": 3.6}, {"branch": 1, "at": "q = (0, 1/11, 1/3)", "equivalent_wavevectors": 6, "frequency_cm-1": 30, "speed_km_per_s": 2.9, "lifetime_ps": 21, "percent_of_heat": 3.2}, {"branch": 3, "at": "q = (1/11, 0, 1/3)", "equivalent_wavevectors": 6, "frequency_cm-1": 56, "speed_km_per_s": 4.9, "lifetime_ps": 7.0, "percent_of_heat": 3.2}], "heat_capacity_weighted_anharmonic_linewidth_percent_of_frequency": 7.4, "cubic_forces_at_classical_thermal_displacements_percent_of_harmonic": 23, "four_phonon_percent_of_heat_carrying_phonons_scattering": 13, "tunnelling_percent_of_conductivity": 29}, "structure": {"cell": {"a": 5.43, "c": 13.953}, "sites": [["Bi", "3a", 0, 0, 0], ["Fe", "3a", 0, 0, 0.2253], ["Fe", "3a", 0, 0, 0.7244], ["In", "3a", 0, 0, 0.5081], ["O", "9b", 0.0527, 0.7023, 0.7912], ["O", "9b", 0.0933, 0.3506, 0.2917]], "relaxed_in": "r²SCAN+U (U = 2.5 eV on Fe)", "starting_structure": "a calculated one from the Alexandria database"}, "ground_state": {"method": "r²SCAN+U", "program": "dft", "energy_above_hull_meV_per_atom": 52, "magnetic_order": "ferrimagnetic"}, "notes_on_the_results": {"notes": ["The conductivity would be 11% higher without four-phonon scattering, and unchanged in the relaxation-time approximation.", "Our own correction for the longest sound waves, which phono3py's mesh samples poorly, gives 13% of the conductivity.", "The grains' walls are taken to scatter every phonon. The conductivity in grains includes 0.72 W/(m K) of tunnelling, which was calculated again with the walls' scattering added to the modes' widths. The values by axis within one grain include tunnelling.", "Tunnelling isn't calculated again for the mean values without four-phonon scattering and with one isotope of each element, but is held at 0.72 W/(m K).", "By the fitted force constants, the lowest optical mode at Γ is 118 cm⁻¹, moving the atoms mostly along c, with 50% of its kinetic energy on Bi, 31% on In and 15% on Fe (14% on Fe2); and the lowest mode of the waves that double the cell, at q = (0, 1/2, 1), is 65 cm⁻¹, moving the atoms mostly perpendicular to c, with 80% of its kinetic energy on Bi and 12% on Fe. A mode can be low because its atoms are heavy, so these shares needn't show which atom is held most loosely.", "At 600 K its phonons are strongly damped. Heat then also shifts their frequencies, which is left out, and can change the value by a third or more.", "A separate calculation of its harmonic spectrum, by frozen waves, found no imaginary mode at its own wavevectors."]}, "run_times": {"this_property": ["Drawing of randomly displaced supercells: 1 s on 4 vCPUs (AMD EPYC).", "r²SCAN+U single point, 110 runs (spin-polarised): from 8 s (40 atoms, 12 k-points) to 23 s (50 atoms, 6 k-points) on 16 vCPUs (AMD EPYC), summing to 27 min.", "r²SCAN+U single point, 36 runs (30 atoms, spin-polarised): from 17 s (9 k-points) to 31 s (12 k-points) on 4 vCPUs (AMD EPYC), summing to 15 min.", "PBEsol+U single point, 2 runs (10 atoms, spin-polarised): 9 s (98 k-points) and 15 s (7×7×7 k-mesh) on 4 vCPUs (AMD EPYC).", "PBEsol+U relaxation (10 atoms, 98 k-points, spin-polarised, 6 steps): 18 s on 4 vCPUs (AMD EPYC).", "PBEsol+U single point with band energies (10 atoms, 7×7×7 k-mesh, bands at 91 k-points, spin-polarised): 21 s on 16 vCPUs (AMD EPYC).", "PBEsol+U single point with band energies (10 atoms, 7×7×7 k-mesh, bands at 34 k-points, spin-polarised): 25 s on 4 vCPUs (AMD EPYC).", "PBEsol+U DFPT permittivity and Born charges with their ground state (10 atoms, 5×5×5 k-mesh, further k-points of its own for the field's response, spin-polarised): 19 s on 16 vCPUs (AMD EPYC).", "phono3py and FourPhonon, phonon Boltzmann transport with three-phonon scattering and randomly sampled four-phonon processes, after a fit of force constants to given forces (10 atoms, 1,089 three-phonon q-points): 7.8 min on 16 vCPUs (AMD EPYC).", "Together these used 10 vCPU-hours."]}}